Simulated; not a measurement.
{"formula": "K3Sr2PtO6", "space_group": "C2/m", "property": "Bader charges", "method": {"name": "r²SCAN, with Bader's analysis of the density", "program": "our DFT code", "known_error": "In our tests on over 100 crystals, our DFT code's and VASP's mean charges of an element differed by 0.01 e in the median, and by about 0.3 e at most, in perchlorates, where our DFT code's match a calculation with all the electrons."}, "notes": ["A Bader charge is not an oxidation state: in a salt it's usually smaller, and in an alloy it also counts how the atoms share the space.", "Our own script averages the atoms' charges, and gives any maximum of the density on a bond between two like atoms of a non-metal or metalloid to those atoms.", "The values leave out spin–orbit coupling.", "The remaining notes are on the crystal's structure and ground state.", "The magnetic orders were compared without spin–orbit coupling, which is strong on Pt, and can change which is lowest.", "r²SCAN can choose the wrong magnetic order, or give one to a crystal that really has none."], "caution": "The crystal's structure or ground state is in some doubt; see the notes after the results.", "structure": {"cell": {"a": 6.082, "b": 10.465, "c": 6.455, "beta": 109.03}, "sites": [["K", "2a", 0, 0, 0], ["K", "4g", 0, 0.3373, 0], ["Sr", "4h", 0, 0.1664, 0.5], ["Pt", "2d", 0, 0.5, 0.5], ["O", "4i", 0.2811, 0, 0.6915], ["O", "8j", 0.2014, 0.362, 0.6905]], "relaxed_in": "r²SCAN", "starting_structure": "a calculated one from the Alexandria database"}, "values": {"mean_charges_e": {"K": 0.81, "Sr": 1.56, "Pt": 1.67, "O": -1.21}, "mean_basin_volumes_Å3": {"K": 19.0, "Sr": 16.8, "Pt": 12.8, "O": 15.1}}, "ground_state": {"method": "r²SCAN", "program": "our DFT code", "energy_above_hull_meV_per_atom": 29, "magnetic_order": "antiferromagnetic"}, "notes_on_the_results": {"notes": ["The remaining notes are on the crystal's structure and ground state.", "Without a U, the gap in r²SCAN of a compound with moments on an open d shell can be several times too narrow.", "Spin–orbit coupling takes the ground state's largest spin moment from 0.35 to 0.13 μB."]}, "run_times": {"this_property": ["Our DFT code, r²SCAN single point with Bader charges (24 atoms, 256 k-points, spin-polarised): 2.3 min on 16 vCPUs (Intel Xeon)."]}}